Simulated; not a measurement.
{"formula": "FeIr3", "space_group": "Imm2", "property": "magnetic moments under pressure", "method": {"name": "r²SCAN, from cells of slightly less and more volume with the shape and atoms relaxed, at 0 K", "program": "dft", "known_error": "In our tests of r²SCAN on three strongly magnetic metals, the net moment's fall with pressure was within 12% of the measured one in two of them, but three times too small in YFe₂, and in 29 crystals whose d ln m/d ln V was 1 or more, another meta-GGA found no magnetic order in half, and typically differed by a factor of two in the rest."}, "notes": ["The values leave out spin–orbit coupling.", "The remaining notes are on the crystal's structure and ground state.", "r²SCAN puts the magnetic metals Cr, Fe and Co too low in energy beside many of their compounds, so one that has been made can seem unstable, most of all where that element is among its competing phases.", "A non-collinear magnetic order, of which none was calculated, may be lower.", "r²SCAN can give a metal moments that are too large, or that the real one lacks, and can choose the wrong order."], "values": {"log_moment_slope_with_log_volume": 0.57, "hydrostatic_bulk_modulus_GPa": 311}, "structure": {"cell": {"a": 2.718, "b": 8.65, "c": 4.703}, "sites": [["Fe", "2a", 0, 0, 0], ["Ir", "2b", 0, 0.5, 0.0025], ["Ir", "4d", 0, 0.2494, 0.6763]], "relaxed_in": "r²SCAN", "starting_structure": "a calculated one from the Alexandria database"}, "ground_state": {"method": "r²SCAN", "program": "dft", "energy_above_hull_meV_per_atom": 1, "magnetic_order": "antiferromagnetic"}, "notes_on_the_results": {"notes": ["With 2% less and more volume (steps of 0.02 in ln V), and the shape and atoms relaxed, in the same magnetic order, the pressure changes by +6.51 and −5.91 GPa, which is a bulk modulus of 311 GPa. Each 1% of volume changes a by 0.33%, b by 0.33% and c by 0.34%.", "The integral of the spin density's size, which is 0.98 μB per atom, changes by −1.18% when squeezed and by +1.10% when stretched, so d ln m/d ln V is 0.57."]}, "run_times": {"this_property": ["r²SCAN relaxation in a fixed cell, 6 runs (8 atoms, 810 k-points, spin-polarised): from 21 s (1 step) to 41 s (4 steps) on 16 vCPUs (Intel Xeon), summing to 3.0 min."]}}